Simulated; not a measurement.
{"formula": "HfMo2", "space_group": "Fd-3m", "property": "surface energy and work function", "of": {"face": "(3 1 1)", "terminations": ["Hf, with 3 Mo at 0.29 Å beneath it as cut", "Mo, with Hf at 0.85 Å beneath it as cut"]}, "method": {"name": "r²SCAN on a slab", "program": "dft", "known_error": "In our r²SCAN tests, work functions were 0.2 eV too low on average and up to 0.7 (37 faces of 16 crystals), and five elements' mean surface energies within 21% of measurement; compounds' are untested."}, "notes": ["The surface stress is rough: in our test on one face of a metal, it went from 0.8 to 1.9 N/m with the mesh and the thickness.", "The cut breaks 31.7 Hf–Mo (3.13 Å), 14.8 Mo–Mo (2.67 Å) and 6.3 Hf–Hf (3.27 Å) bonds per nm², for the two new faces together.", "The slab's two sides differ, so its energy and stress are their means, and any pair of numbers is in the order of the terminations.", "The slab is bare and stoichiometric. A learned potential (PET-OMat) chose its cut and starting positions, from which r²SCAN relaxed it, with its middle held. A reconstruction may have been missed, and no other thickness was tried.", "The values leave out spin–orbit coupling."], "structure": {"origin_choice": 2, "cell": {"a": 7.551}, "sites": [["Hf", "8a", 0.125, 0.125, 0.125], ["Mo", "16d", 0.5, 0.5, 0.5]], "relaxed_in": "r²SCAN", "starting_structure": "a measured one from the Crystallography Open Database", "slab": {"atoms": 30, "thickness_A": 11.4, "surface_cell": {"a": 5.34, "b": 9.25, "gamma": 106.8}}}, "values": {"mean_surface_energy_J_per_m2": 2.86, "work_function_eV": [3.96, 3.88], "mean_tensile_surface_stress_averaged_over_directions_N_per_m": 2.7, "outer_atoms_move_out_from_slab_middle_A": [{"Hf": -0.2}, {"Mo": -0.24}]}, "ground_state": {"method": "r²SCAN", "program": "dft", "energy_above_hull_meV_per_atom": 0, "magnetic_order": "none"}, "notes_on_the_results": {"notes": ["Another cut of this face gives 2.84 J/m²."]}, "run_times": {"this_property": ["The learned potential PET-OMat, first guess at the structure, which DFT may not use (6 atoms): 14 s on 4 vCPUs (Intel Xeon).", "The learned potential PET-OMat, screening and relaxations of candidate slabs, 3 runs (at most 112 atoms): from 30 s (1 face) to 2.0 min (7 faces) on 16 vCPUs, summing to 3.1 min.", "r²SCAN relaxation in a fixed cell, 2 runs (cell with vacuum, 6 steps): 6 s (30 atoms, 28 k-points) and 7 s (60 atoms, 16 k-points) on one H100 GPU.", "r²SCAN relaxation in a fixed cell, 5 runs (cell with vacuum): from 45 s (24 atoms, 49 k-points, 6 steps) to 3.7 min (48 atoms, 28 k-points, 6 steps) on 16 vCPUs (AMD EPYC), summing to 9.1 min.", "r²SCAN single point, 5 runs: from 49 s (6 atoms, 1,815 k-points) to 6.1 min (30 atoms, 66 k-points, cell with vacuum) on 4 vCPUs, summing to 13 min.", "r²SCAN single point, 2 runs: 6 s (12 atoms, 1,044 k-points) and 6 s (60 atoms, 36 k-points, cell with vacuum) on one H100 GPU.", "r²SCAN single point, 6 runs: from 38 s (24 atoms, 121 k-points, cell with vacuum) to 3.5 min (48 atoms, 66 k-points, cell with vacuum) on 16 vCPUs (AMD EPYC), summing to 9.1 min.", "Together these used 6.6 vCPU-hours and 25 s of an H100.", "These runs were for 7 cuts of its faces together."]}}